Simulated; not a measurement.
{"formula": "La2Ir3PdAl4", "space_group": "P-4m2", "property": "orbital make-up of the electronic states", "method": {"name": "r²SCAN, with Löwdin's projections of the states", "program": "our DFT code", "known_error": "In our tests on 61 crystals, our DFT code and VASP agreed within 0.05 eV on a centre and 1 point on a share nine times in ten, but another choice of orbitals often changes a share by 10 to 60% of itself, and typically moves a centre by 0.1 eV, or by 0.3 for an early metal's d and 0.7 for a metal's p."}, "notes": ["Our DFT code projects the states on free atoms' orbitals, made orthogonal by Löwdin's method, and our own script averages over energy, so counts and shares are approximate.", "A shell's centre is the mean energy of the middle 80% of its filled states, over all its element's atoms, and its marks are the means around their 10% and 90% points. Its count includes its share of the bonds, so a formally empty shell has one too.", "Energies are from the Fermi level, and states are counted down to −12 eV, or −17 for La 5d and Al 3p. A shell may have gaps between its marks, so its centre is a mean and needn't be a level. Weight in a distant band can pull a mark far out, and the centre too.", "Densities of states are of both spins, and are converged to about 5%, except beside narrow peaks and in dips. Those at the Fermi level are averaged over about 0.1 eV, so beside a steep edge they take in its tail.", "The rest of the states lies in shells that aren't named, such as most elements' outer s, or in no orbital, as between the atoms. Most metals' empty p shells aren't projected on, so their neighbours' counts and shares take in part of that weight.", "The d shell of La is wide enough to take in part of the neighbours' states, so its weight in the filled states and at the Fermi level can be too high.", "The f shell of La is empty in the free atom, so its count is mixed in from other states, and its weight in the filled states and at the Fermi level depends much on the projection.", "These states are calculated without spin–orbit coupling, which would split Ir 5d."], "values": {"filled_shells": {"La 5d": {"electrons_per_atom": 2.0, "centre_eV": -2.93, "lower_mark_eV": -6.3, "upper_mark_eV": -0.4}, "La 4f": {"electrons_per_atom": 0.2, "centre_eV": -2.15, "lower_mark_eV": -4.5, "upper_mark_eV": -0.3}, "Ir 5d": {"electrons_per_atom": 8.2, "centre_eV": -2.82, "lower_mark_eV": -4.5, "upper_mark_eV": -1.6}, "Pd 4d": {"electrons_per_atom": 9.3, "centre_eV": -3.97, "lower_mark_eV": -5.4, "upper_mark_eV": -2.5}, "Al 3p": {"electrons_per_atom": 2.0, "centre_eV": -3.36, "lower_mark_eV": -6.4, "upper_mark_eV": -0.6}}, "states_at_the_fermi_level_per_eV_per_atom": 0.61, "mean_states_per_eV_per_atom_in_ranges_from_the_fermi_level": {"−1.5 to 0 eV": 0.42, "−0.3 to 0 eV": 0.47, "0 to 0.3 eV": 0.79, "0 to 1.5 eV": 0.6}, "shares_at_the_fermi_level_percent": {"Al 3p": 33, "La 5d": 27, "Ir 5d": 22, "La 4f": 3, "Pd 4d": 3, "the rest": 13}, "states_at_the_fermi_level_per_eV_per_atom_of_its_element": {"La 5d": 0.81, "La 4f": 0.096, "Ir 5d": 0.44, "Pd 4d": 0.17, "Al 3p": 0.5}}, "structure": {"cell": {"a": 4.269, "c": 10.433}, "sites": [["La", "2g", 0, 0.5, 0.249], ["Ir", "1a", 0, 0, 0], ["Ir", "2g", 0, 0.5, 0.6337], ["Pd", "1b", 0.5, 0.5, 0], ["Al", "1c", 0.5, 0.5, 0.5], ["Al", "1d", 0, 0, 0.5], ["Al", "2g", 0, 0.5, 0.8778]], "relaxed_in": "r²SCAN", "starting_structure": "a calculated one from the Alexandria database"}, "ground_state": {"method": "r²SCAN", "program": "our DFT code", "energy_above_hull_meV_per_atom": 9, "magnetic_order": "none"}, "notes_on_the_results": {"notes": ["Within 1.5 eV of the Fermi level the density of states, per eV and atom and averaged over about 0.1 eV, is highest (0.84) at +0.15 eV. It stays above half of that from −0.72 to +1.33 eV. Within 1.5 eV of the Fermi level it is lowest (0.23) at −0.90 eV."]}, "run_times": {"this_property": ["Our DFT code, r²SCAN single point with density of states (10 atoms, 256 k-points, 1,575-point k-mesh for the density of states): 27 s on 16 vCPUs (AMD EPYC)."]}}